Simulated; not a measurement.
{"title": "Diffusion of Ag through Ti₂AlN, by Al vacancies", "series": ["Ag in conducting nitrides, on a metal's site", "Guests in Ti₂AlN, on the Al site"], "method": "Plane-wave PAW DFT in our DFT code, in a neutral periodic cell of the ideal crystal, of fixed size, at 0 K, with no zero-point energy or spin–orbit coupling. The learned potential PET-OMat-S 1.0 proposed starting structures, and gives none of the values. r²SCAN relaxed them with quicker settings: a 2×2×2 k-mesh, a smearing of 0.2 eV, coarser grids, larger cores for a host's late metals, and plane waves that fade out around 390 eV. r²SCAN's energies are single points at those structures, on a 6×6×5 mesh (interpolated from a coarser one) with that cutoff at 510 eV and a search for lower electronic and magnetic states, and are extrapolated from a smearing of 0.1 eV to none. PBEsol, RPBE and optB86b-vdW gave single points on the coarse mesh, with spin only where r²SCAN has moments and with those structures stretched to each one's own lattice, and take r²SCAN's correction for the mesh. ", "search": "The potential found 9 forms and tried 35 paths between them. r²SCAN then made 9 relaxations, screened the saddles that could matter by single points, and made 4 climbing-image elastic bands, from bent starts. No saddle's vibrations were calculated. The search allows one vacancy, within 5.9 Å of the guest, and at most one host atom on a wrong site, so it leaves out clusters of vacancies. This is diffusion through the perfect lattice, while in a real film grain boundaries are often much faster.", "definitions": "The migration barrier is the highest saddle of the lowest path found on which the guest can travel without end, over the defect's lowest form. The pair has to travel as a whole, so the vacancy must also get round the guest, or leave it and come back. A binding energy is positive where the two attract. The activation energies are the highest saddle over the lone guest on its site, with and without the cost of making the vacancy, and hold at low temperature while few guests are paired. But where a vacancy costs less than the binding energy, most guests on these sites are paired in equilibrium, so the one with equilibrium vacancies counts from the pair, and equals the migration barrier. Clusters aren't allowed for. A guest that prefers another sort of site has to pay that difference too. A removed host atom joins its own pure element (hexagonal close-packed Ti; face-centred cubic Al; N₂ gas), so energies for different sites aren't for one equilibrium. A relaxation volume is by how much the defect would swell the crystal at a fixed shape (which the bulk modulus also assumes), and directions are on the conventional cell's three axes.", "known_errors": "Against measurements, the main method's activation energies with equilibrium vacancies, taken at a pure element's chemical potential or midway between the two and not at these records' narrower limits, were 51% off on average (2.25 eV, and at worst 101% too high, for Mo in MoSi₂) for 10 cases in TiC, ZrC, NbC, NiAl, MoSi₂, TiSi₂, CoSi₂ and TiN, and 9 were too high. That misses our mark for the values. The other functionals erred alike. The cell's size and the search's limits explain a part. The rest, which wasn't tested, is probably that real samples are off stoichiometry, and diffuse by clusters of defects or along boundaries. So diffusion in a real film may be many decades faster. The barrier wasn't checked apart from the other terms. In tests, a final mesh 1.6 times as dense moved 9 barriers by 0.01 eV on average (0.4% of their size, and 0.03 eV at most), and 21 vacancies' formation energies by 0.03 eV on average (1.4% of their size, and 0.13 eV at most). Cells of twice the size moved 14 barriers by 0.09 eV on average (3.0% of their size, and 0.39 eV at most), and 12 vacancies' formation energies by 0.07 eV on average (2.3% of their size, and 0.29 eV at most). VASP in our DFT code's place moved 7 barriers by 0.01 eV on average (0.3% of their size, and 0.02 eV at most), and 4 vacancies' formation energies by 0.01 eV on average (0.3% of their size, and 0.02 eV at most). The search can miss a lower path or form. Of 53 routes that a test searched again, twice as hard and with other potentials, 4 ended with a saddle or a resting form over 0.1 eV lower, and 2 with one that much higher, by up to 23% of the barrier. Binding energies are less sure in proportion. The denser mesh moved 7 of them by 0.03 eV on average (9% of their size, and 0.06 eV at most), and the larger cells moved 10 by 0.04 eV (10%, and 0.14 eV at most).", "host": {"name": "Ti₂AlN", "structure": "layered MAX phase", "space_group": "P6_3/mmc (194)", "r²SCAN lattice constants, Å": [2.977, 2.977, 13.621], "r²SCAN bulk modulus, GPa": 167, "supercell": "128 sites, at least 11.91 Å from their images", "formation energy, eV per atom": {"r²SCAN": -1.3, "PBEsol": -1.29, "RPBE": -1.07, "optB86b-vdW": -1.28}, "r²SCAN mean Bader charges, e": {"Ti": 1.36, "Al": -0.84, "N": -1.88}}, "values": {"migration barrier, eV": {"r²SCAN": 0.8, "PBEsol": 0.77, "RPBE": 0.71, "optB86b-vdW": 0.72}, "vacancy's formation energy, eV": {"against pure Al": {"r²SCAN": 3.28, "PBEsol": 3.17, "RPBE": 2.95, "optB86b-vdW": 3.13}}, "activation energy with equilibrium vacancies, eV": {"against pure Al": {"r²SCAN": 4.05, "PBEsol": 3.98, "RPBE": 3.68, "optB86b-vdW": 3.89}}, "binding energy of the lowest pair, eV": {"r²SCAN": 0.02, "PBEsol": -0.04, "RPBE": -0.02, "optB86b-vdW": -0.04}, "activation energy at a fixed concentration of vacancies, eV": {"r²SCAN": 0.78, "PBEsol": 0.81, "RPBE": 0.73, "optB86b-vdW": 0.76}, "r²SCAN binding energy of a pair 5.16 Å apart, eV": -0.03, "the path's highest hop that moves the guest": {"in which": "the guest moves 2.99 Å", "its top over the lowest pair, eV": {"r²SCAN": 0.71, "PBEsol": 0.67, "RPBE": 0.6, "optB86b-vdW": 0.63}}, "directions": "That barrier is for travel within the (0 0 1) plane or any equivalent. No way in all three dimensions was established. A vacancy that goes further than 5.9 Å from the guest wasn't tried, and might open more directions at that barrier.", "agreement": "r²SCAN, PBEsol, RPBE and optB86b-vdW put the migration barrier from 0.71 to 0.80 eV, a spread of 11% of r²SCAN's value."}, "rates": {"about": "Each is log₁₀ of a rate in s⁻¹, as ν exp(−E/kT) with that functional's energy. ν is 4 THz, the frequency in a sine-shaped well of the limiting hop's r²SCAN height, length and mass. That leaves out the entropy and the number of equivalent hops, which can add two or more decades, and an error of 0.1 eV is 0.75 decades at 400 °C.", "one pair's passages over the highest saddle": {"100 °C": {"r²SCAN": 1.8, "PBEsol": 2.2, "RPBE": 3.0, "optB86b-vdW": 2.8}, "400 °C": {"r²SCAN": 6.6, "PBEsol": 6.8, "RPBE": 7.3, "optB86b-vdW": 7.2}, "800 °C": {"r²SCAN": 8.9, "PBEsol": 9.0, "RPBE": 9.3, "optB86b-vdW": 9.2}}}, "the lowest form, in r²SCAN": {"form": "The guest is on a site of Al, 0.01 Å from its centre. Empty site: Al (3.0 Å from the guest).", "guest's nearest atoms' distances, Å": {"Ti": [2.85, 2.85, 2.86, 2.86, 2.86, 2.86], "Al": [2.9, 2.94, 2.95, 2.96, 2.98]}, "guest's Bader charge, e": -1.5, "guest's Bader volume, Å³": 25.6, "guest's moment, μB": 0.02, "relaxation volume, Å³": 2.7, "atoms around the guest (x y z from it, Å)": "Ti -1.50 -0.87 -2.27; Ti -1.50 -0.87 2.27; Ti 1.49 -0.86 2.28; Ti 1.49 -0.86 -2.28; Ti 0.00 1.73 -2.28; Ti 0.00 1.73 2.28; Al 1.40 -2.54 0.00; Al 2.94 0.00 0.00; Al -1.49 2.55 0.00; Al 1.48 2.56 0.00; Al -2.98 0.00 0.00"}, "the highest saddle, in r²SCAN": {"on a hop in which": "an atom of Al moves 2.93 Å", "that atom's nearest atoms' distances, Å": {"Al": [2.55, 2.78], "Ti": [2.63, 2.64, 2.99, 3.0, 3.03, 3.04]}, "guest's nearest atoms' distances, Å": {"Ti": [2.84, 2.84, 2.86, 2.86, 2.87, 2.87], "Al": [2.9, 2.93, 2.95, 3.0, 3.0]}, "guest's moment, μB": 0.0, "relaxation volume, Å³": 5.1, "atoms around the guest (x y z from it, Å)": "Ti 0.00 1.70 -2.28; Ti 0.00 1.70 2.28; Ti -1.52 -0.91 2.24; Ti -1.52 -0.91 -2.24; Ti 1.49 -0.90 -2.27; Ti 1.49 -0.90 2.28; Al -1.49 2.48 0.00; Al 1.47 2.53 0.00; Al 2.95 -0.01 0.00; Al 1.52 -2.58 0.00; Al -1.26 -2.73 0.00"}, "path": {"about": "Energies here are r²SCAN's with the quicker settings, over form A, which is the lowest with the final ones. These hops can be repeated without end, and each round advances the guest by 2.58 Å along [1 2 0] on average.", "forms": {"A": {"energy, eV": 0.0, "form": "The guest is on a site of Al, 0.01 Å from its centre. Empty site: Al (3.0 Å from the guest)."}, "B": {"energy, eV": 0.04, "form": "The guest is on a site of Al, 0.0 Å from its centre. Empty site: Al (5.2 Å from the guest)."}}, "hops": [{"from": "A", "to": "B", "in which": "an atom of Al moves 2.93 Å", "top, eV": 0.77}, {"from": "B", "to": "A", "in which": "an atom of Al moves 2.93 Å", "top, eV": 0.77}, {"from": "A", "to": "A", "in which": "an atom of Al moves 2.83 Å", "top, eV": 0.56}, {"from": "A", "to": "A", "in which": "the guest moves 2.99 Å", "top, eV": 0.67}]}, "run_times": ["r²SCAN relaxation of the perfect supercell, in our DFT code (128 atoms): 70 s on 16 vCPUs (AMD EPYC).", "r²SCAN single points at the full cutoff, on the fine mesh with a search for lower electronic states, and on the coarse mesh, in our DFT code, 9 runs (127 to 128 atoms): 373 to 2,977 s each on 32 vCPUs (AMD EPYC, Intel Xeon).", "single points in PBEsol, RPBE, optB86b-vdW, in our DFT code, 4 runs (127 to 128 atoms): 147 to 13,067 s each on 8 vCPUs (AMD EPYC, Intel Xeon).", "relaxations of a reference crystal or molecule in each functional, in our DFT code, 10 runs (1 to 8 atoms): 6 to 39 s each on 8 vCPUs (AMD EPYC, Intel Xeon).", "a search for forms and paths with the learned potential PET-OMat-S 1.0, which only proposes structures (127 atoms): 332 s on 8 vCPUs (Intel Xeon).", "a stretch of the search for the lowest path, which is many r²SCAN relaxations and elastic bands, in our DFT code, 2 runs (127 atoms): 729 to 3,113 s each on 16 vCPUs (AMD EPYC 9755, Intel Xeon).", "single points in HSE06, in our DFT code (127 atoms): 158 s on one H100.", "a search for single sites' forms with the learned potential PET-OMat-S 1.0, which only proposes structures, 2 runs (127 to 128 atoms): 71 to 326 s each on 4 vCPUs (AMD EPYC, Intel Xeon).", "r²SCAN relaxations of one site, in our DFT code, 2 runs (127 to 128 atoms): 70 to 142 s each on 8 vCPUs (AMD EPYC)."]}